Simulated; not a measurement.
{"formula": "GdPd2O4", "space_group": "I4_1/a", "property": "electric field gradients and quadrupole couplings", "method": {"name": "r²SCAN", "program": "dft", "known_error": "In our tests on 74 crystals, none a known magnet or with a U, 83 quadrupole couplings lay typically 10% from the measured ones, but small ones can be far off, and in four salts with nearly degenerate d orbitals Fe's Mössbauer splittings were mostly 1.6 to 3 times too large."}, "notes": ["The gradients are for atoms at rest. Vzz is the tensor's principal value of largest size. A coupling is the size of eQVzz/h, for the isotope's tabulated quadrupole moment Q (Stone, IAEA, INDC(NDS)-0833, 2021).", "Spin–orbit coupling is left out, which can move the gradients at and beside Gd. In our tests it moved some heavy elements' by next to nothing, and Bi's in Bi₂Se₃ by over half.", "The gradient at Gd is less sure than the known error says: in our tests on three metals, Gd's was 0.4 to 1.6 times the measured one.", "The gradients are those of the magnetic state, whose order, uneven filling of the orbitals or slight distortion can give a site a gradient or an asymmetry that the structure's symmetry forbids. Where it makes a site's atoms differ, the largest is given. An NQR line leaves out the hyperfine field of that order, which would split it.", "The remaining notes are on the crystal's structure and ground state.", "Without a U, r²SCAN can turn an insulating oxide or halide with moments into a metal.", "r²SCAN can choose the wrong magnetic order in a metal."], "caution": "Some of these results are doubtful; see the notes after them.", "values": {"sites": {"Gd": {"Vzz_1e21_V_per_m2": 4.69, "asymmetry": 0.0, "isotope": "155Gd", "quadrupole_coupling_size_MHz": 144, "highest_NQR_line_MHz": 72.0}, "Pd": {"Vzz_1e21_V_per_m2": null}, "O": {"Vzz_1e21_V_per_m2": -9.71, "asymmetry": 0.56, "Vzz_axis": "at 89° to its shortest bond (to Pd)", "isotope": "17O", "quadrupole_coupling_size_MHz": 6.01, "highest_NQR_line_MHz": 1.71}}}, "structure": {"origin_choice": 2, "cell": {"a": 5.789, "c": 10.089}, "sites": [["Gd", "4a", 0, 0.25, 0.125], ["Pd", "8d", 0, 0, 0.5], ["O", "16f", 0.1537, 0.0556, 0.3237]], "relaxed_in": "r²SCAN", "starting_structure": "a calculated one from the Materials Project"}, "ground_state": {"method": "r²SCAN", "program": "dft", "energy_above_hull_meV_per_atom": 0, "magnetic_order": "antiferromagnetic", "kind_of_order_is_decided_in_this_method": false}, "notes_on_the_results": {"notes": ["In 10²¹ V/m², Vzz comes out as −5.79 (asymmetry 0.84) at Pd. That isn't given as a value, since it's what is left of large parts that cancel, on which our codes have disagreed.", "By Löwdin's projections, O's p orbital along the axis of Vzz holds 1.79 electrons, and the two across it 1.57 each on average. These counts move charge from anions to cations, so they compare only between sites with like neighbours, and to about 0.03 electron. In our tests such counts followed large changes of a gradient, but not always those of about 10%.", "At Gd, a coarser mesh of k-points may change the gradient by up to a quarter, or by 0.04 × 10²¹ V/m² where it is small.", "Where the asymmetry is near 1, Vzz's sign and axis say little.", "The remaining notes are on the crystal's structure and ground state.", "The magnetic order is undecided, since the lowest states are too close to rank with confidence."]}, "run_times": {"this_property": ["r²SCAN single point with electric field gradients, 2 runs (14 atoms, spin-polarised): 86 s (576 k-points) and 3.2 min (1,152 k-points) on 16 vCPUs (AMD EPYC).", "r²SCAN single point (14 atoms, 576 k-points, spin-polarised): 1.8 min on 16 vCPUs (AMD EPYC).", "Together these used 1.7 vCPU-hours."]}}